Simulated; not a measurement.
{"formula": "SrCaAuSi3", "space_group": "Fmmm", "property": "electric field gradients and quadrupole couplings", "method": {"name": "r²SCAN", "program": "dft", "known_error": "These runs use's own PAW data, which differ from the ground state's."}, "notes": ["The gradients are for atoms at rest. Vzz is the tensor's principal value of largest size. A coupling is the size of eQVzz/h, for the isotope's tabulated quadrupole moment Q (Stone, IAEA, INDC(NDS)-0833, 2021). A site's number counts its element's sites in the structure's order.", "Spin–orbit coupling is left out, which can move the gradients at and beside Au. In our tests it moved some heavy elements' by next to nothing, and Bi's in Bi₂Se₃ by over half."], "caution": "Some of these results are doubtful; see the notes after them.", "structure": {"cell": {"a": 8.299, "b": 9.032, "c": 14.375}, "sites": [["Sr", "8f", 0.25, 0.25, 0.25], ["Ca", "8h", 0, 0.2475, 0], ["Au", "8i", 0, 0, 0.3357], ["Si", "8i", 0, 0, 0.1626], ["Si", "16n", 0.2455, 0, 0.0806]], "relaxed_in": "r²SCAN", "starting_structure": "a calculated one from the Open Quantum Materials Database"}, "values": {"sites": {"Sr": {"Vzz_1e21_V_per_m2": -1.33, "asymmetry": 0.95, "isotope": "87Sr", "quadrupole_coupling_size_MHz": 9.84, "highest_NQR_line_MHz": 1.51}, "Ca": {"Vzz_1e21_V_per_m2": 0.42, "asymmetry": 0.52, "isotope": "43Ca", "quadrupole_coupling_size_MHz": 0.414, "highest_NQR_line_MHz": 0.086}, "Au": {"Vzz_1e21_V_per_m2": 38.2, "asymmetry": 0.12, "Vzz_axis": "along b", "isotope": "197Au", "quadrupole_coupling_size_MHz": 505, "highest_NQR_line_MHz": 253}, "Si1": {"Vzz_1e21_V_per_m2": 1.36, "asymmetry": 0.66}, "Si2": {"Vzz_1e21_V_per_m2": -1.26, "asymmetry": 0.45}}}, "ground_state": {"method": "r²SCAN", "program": "dft", "energy_above_hull_meV_per_atom": 11, "magnetic_order": "none"}, "notes_on_the_results": {"notes": ["By Löwdin's projections in the DFT code, Au's d orbitals hold 9.57 electrons, and dxy + dx²−y² − (dxz + dyz)/2 − dz² is −0.07, with z along the axis of Vzz. These counts move charge from anions to cations, so they compare only between sites with like neighbours, and to about 0.03 electron. A positive imbalance makes Vzz more positive, but uneven p orbitals, which aren't counted, often outweigh it.", "The gradient at Au is less sure than the known error says. Those of linear gold(I) were 11 to 38% too small, and those of square-planar gold(III) up to 1.9 mm/s off, most of all where the measured one is near zero.", "At Sr, Ca, Si1 and Si2, a coarser mesh of k-points may change the gradient by up to a quarter, or by 0.04 × 10²¹ V/m² where it is small.", "Where the asymmetry is near 1, Vzz's sign and axis say little."]}, "run_times": {"this_property": ["r²SCAN single point with electric field gradients (12 atoms, 720 k-points): 1.9 min on 4 vCPUs (Intel Xeon).", "r²SCAN single point with electric field gradients on a coarser k-mesh as a check (12 atoms, 360 k-points): 36 s on 4 vCPUs (Intel Xeon).", "r²SCAN single point (12 atoms, 360 k-points): 10 s on 16 vCPUs (AMD EPYC).", "Together these used 13 vCPU-minutes."]}}